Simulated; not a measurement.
{"formula": "PtInGa", "space_group": "Pnma", "property": "optical response and colour of a metal", "method": {"name": "r²SCAN", "program": "dft", "known_error": "In our tests on 21 metals, its reflectance near 633 nm missed the measured one by 4 percentage points in the median, but by 19 to 28 in copper, TiN and AuAl₂, and in an earlier test by 38 in VN."}, "notes": ["The spectrum is that of independent particles, without local fields or spin–orbit coupling. The free electrons' damping isn't calculated, but taken as 0.1 eV. The transitions between bands are smeared by 0.1 eV, and their lifetimes, which would smooth peaks and dips, are left out.", "A reflectance is a flat surface's at normal incidence, and the colour is that of its mirror reflection in daylight. They and ε are means over polarisations. The film is free-standing and has that mean ε, and the sunlight is AM1.5G. The sphere is far smaller than the wavelength, and a value for a range is a mean over photon energy. The dip is the lowest clear local minimum from 390 to 750 nm, and its place is only rough.", "The lowest plasmon is taken as the first energy at which ε₁ rises through zero with an ε₂ under 2, or under 5 if that zero is sharp. The strongest peak of energy loss can lie far higher. Over 8 eV ε₁ often grazes zero, so the plasmon can be many eV wide, and another zero could have counted. Its energy hasn't been tested against measurement."], "structure": {"cell": {"a": 8.858, "b": 4.357, "c": 6.128}, "sites": [["Pt", "4c", 0.1202, 0.25, 0.2213], ["In", "4c", 0.3768, 0.25, 0.9902], ["Ga", "4c", 0.3705, 0.25, 0.4876]], "relaxed_in": "r²SCAN", "starting_structure": "a calculated one from the Alexandria database"}, "values": {"unscreened_plasma_energy_of_free_electrons_eV": 7.5, "least_unscreened_plasma_energy_over_polarisations_eV": 7.36, "polarisation_of_plasmon_and_onset": "none, as they are those of the mean ε", "lowest_plasmon_eV": 13.88, "interband_onset_eV": null, "reflectance_percent": {"450 nm": 37, "550 nm": 66, "633 nm": 79, "650 nm": 81}, "permittivity_at_633_nm": {"ε1": -13, "ε2": 6.5}, "dip_in_reflectance": {"wavelength_nm": 440, "reflectance_percent": 37}, "interband_ε2": {"0.5 eV": 46, "0.75 eV": 29, "1 eV": 25, "1.25 eV": 18, "1.5 eV": 10, "2 eV": 5.6, "3 eV": 11, "5 eV": 4.2}, "plasmonic_quality_−ε1/ε2_at_633_nm": 2.0, "colour_CIELAB": {"L*": 85, "a*": 3, "b*": 27, "C*": 28}, "sunlight_absorbed_by_an_opaque_piece_percent": 25, "daylight_through_a_10_nm_film_percent": 49, "width_of_hyperbolic_range_eV": 0.0, "absorption_of_a_small_sphere_in_water_um2_per_um3": {"400 to 700 nm": 27, "700 to 1350 nm": 2.1}, "mean_interband_ε2_from_800_to_2500_nm": 24}, "ground_state": {"method": "r²SCAN", "program": "dft", "energy_above_hull_meV_per_atom": 38, "magnetic_order": "none"}, "notes_on_the_results": {"notes": ["The free electrons' plasma energy is 7.50 eV (7.5 along a, 7.7 along b and 7.4 along c). The mean ε₁ first rises through zero at 2.72 eV, but with an ε₂ of 7.4 that is too damped to count as a plasmon. The lowest zero that is sharp, or has little loss, is the plasmon at 13.88 eV.", "Up to 8 eV, the mean ε₂ of the transitions between bands has local peaks of 14 at 3.4 eV, 5.6 at 5.8 eV and 5.4 at 7.7 eV. It is already over 1 at 0.3 eV, the lowest energy that is looked at, so no onset is given. A clear window, in which it stays under 1 just above the plasmon, is looked for only where the plasmon lies under 5 eV.", "Between 0.5 and 5 eV, a small sphere of it in water absorbs with its most prominent peak at 4.94 eV, where its cross-section for each volume is 112 μm² per μm³ and ε is −2.5 + 4.4i for the polarisation that absorbs most. The sphere's plasmon needs ε₁ near −3.5 and a small ε₂."]}, "run_times": {"this_property": ["r²SCAN single point with independent-particle optics (12 atoms, 240 k-points, 60-point k-mesh for the optics, 181 bands, k·p interpolation between the k-points): 2.8 min on 4 vCPUs (AMD EPYC)."]}}